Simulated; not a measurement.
{"formula": "Rb2Eu2BiSb", "space_group": "P4mm", "property": "magnetic ground state among collinear orders", "method": {"name": "r²SCAN+rVV10", "program": "dft", "known_error": "On compounds whose moments are Eu's in our tests, it told rightly whether a magnet has a net moment or is an antiferromagnet in 40 of 65, gave a net moment to 25 of the 51 antiferromagnets, and gave moments to all 6 that have no magnetic order. Its competing phases and elements may have used any of our builds. Put on one zero, their energies agreed within 0.13 meV per atom in nine of ten, but about one magnetic run in fifty ended in another state."}, "notes": ["The moments are spins alone, and a site's is that within a sphere whose radius is about 0.4 of its atom's shortest bond.", "The values with spin–orbit coupling rest on a further run, with no atom moved and the spins started along c. All the others leave it out.", "r²SCAN can make the volume of a compound of divalent Eu 5% too small.", "r²SCAN puts europium's filled 4f states too high, so the real gap may be much wider than r²SCAN's.", "The ground state's two gaps alone don't show whether spin–orbit coupling has inverted the bands.", "With spin–orbit coupling a gap in r²SCAN+rVV10 is usually too narrow, unless the bands are inverted, so it needn't be nearer the real one than the gap without."], "caution": "Some of these results are doubtful; see the notes after them.", "values": {"magnetic_order": "ferromagnetic", "kind_of_order_is_decided_in_this_method": false, "net_moment_μB_per_formula_unit": 14.0, "magnetisation_T": 0.62, "site_moments_μB": {"Eu": 6.92, "Bi": -0.07, "Sb": -0.07}, "with_spin_orbit": {"sizes_of_spin_moments_μB": {"Eu": 6.89}, "net_spin_moment_μB_per_formula_unit": 13.97}, "without_it_on_the_same_k_points": {"sizes_of_spin_moments_μB": {"Eu": 6.92}, "net_spin_moment_μB_per_formula_unit": 14.0}, "list_of_orders": [{"order": "parallel spins", "energy_meV_per_magnetic_atom": 0}, {"order": "spins opposed in none of the Eu–Eu pairs at 3.89 Å, none of the bridged Eu–Eu pairs at 5.51 Å and all of the Eu–Eu pairs at 8.67 Å", "energy_meV_per_magnetic_atom": 0.6}, {"order": "spins opposed in half of the Eu–Eu pairs at 3.89 Å, all of the bridged Eu–Eu pairs at 5.51 Å and all of the Eu–Eu pairs at 8.67 Å", "energy_meV_per_magnetic_atom": 3.9}, {"order": "spins opposed in all of the Eu–Eu pairs at 3.89 Å, none of the bridged Eu–Eu pairs at 5.51 Å and all of the Eu–Eu pairs at 8.67 Å", "energy_meV_per_magnetic_atom": 17.0}]}, "structure": {"cell": {"a": 5.506, "c": 8.667}, "sites": [["Rb", "1a", 0, 0, 0], ["Rb", "1b", 0.5, 0.5, 0.2634], ["Eu", "2c", 0.5, 0, 0.637], ["Bi", "1a", 0, 0, 0.4249], ["Sb", "1b", 0.5, 0.5, 0.8379]], "relaxed_in": "r²SCAN+rVV10", "starting_structure": "a calculated one from the Open Quantum Materials Database"}, "ground_state": {"method": "r²SCAN+rVV10", "program": "dft", "energy_above_hull_meV_per_atom": 31}, "notes_on_the_results": {"notes": ["By their coarse meshes of k-points, the list's energies can be several meV off.", "The magnetic order is undecided, since the lowest states are too close to rank with confidence. One of them has opposed spins and no net moment, and the values are for another.", "This is the lowest state found from nine collinear starts. The list's distances and energies, per Eu, are from rougher runs with fewer k-points, on the structure relaxed from parallel spins. With the full k-points, and relaxed only where that promised a gain, the best other state lies 0.6 meV per Eu higher. The gap depends on the order: in r²SCAN+rVV10 and on the same k-points, another state, with opposed spins and no net moment, has a gap that is 0.11 eV wider. In the rougher runs, an opposed order at +3.9 meV per Eu has a gap in r²SCAN+rVV10 that is 0.19 eV wider than parallel spins'. The list leaves out further states, from +4.0 up."]}}